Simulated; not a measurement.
{"formula": "FeMoO4", "space_group": "P2_1/c", "property": "magnetic ground state among collinear orders", "method": {"name": "r²SCAN+U (U = 2.5 eV on Fe and 2.7 eV on Mo)", "program": "dft", "known_error": "On oxides and halides with a U in our tests, it told rightly whether a magnet has a net moment or is an antiferromagnet in 158 of 184, missed measured ordered moments by 0.3 μB on average, and gave an order to 10 of 11 that really have none. Its competing phases and elements may have used any of our builds. Put on one zero, their energies agreed within 0.13 meV per atom in nine of ten, but about one magnetic run in fifty ended in another state."}, "notes": ["The moments are spins alone, and a site's is that within a sphere whose radius is about 0.4 of its atom's shortest bond.", "A label such as O1 counts that element's sites, in the structure's order.", "In our tests on oxides, the gap in r²SCAN with a U missed measured ones by 0.5 eV on average, and was about as often too wide as too narrow."], "caution": "Some of these results are doubtful; see the notes after them.", "structure": {"cell": {"a": 5.48, "b": 8.61, "c": 8.156, "beta": 122.52}, "sites": [["Fe", "4e", 0.1536, 0.0487, 0.3839], ["Mo", "4e", 0.3567, 0.6895, 0.6044], ["O", "4e", 0.1338, 0.6396, 0.0409], ["O", "4e", 0.1945, 0.5638, 0.4049], ["O", "4e", 0.3006, 0.25, 0.8393], ["O", "4e", 0.3991, 0.5938, 0.8129]], "relaxed_in": "r²SCAN+U (U = 2.5 eV on Fe and 2.7 eV on Mo)", "starting_structure": "a calculated one from the Alexandria database"}, "values": {"magnetic_order": "antiferromagnetic", "kind_of_order_is_decided_in_this_method": true, "net_moment_μB_per_formula_unit": 0.0, "site_moments_μB": {"Fe": [3.42, -3.42], "O1": [0.03, -0.03]}, "list_of_orders": [{"order": "the ground state's order (spins opposed in none of the Fe–Fe pairs at 3.25 Å, all at 3.31 Å and half at 4.71 Å)", "energy_meV_per_magnetic_atom": -6.6}, {"order": "spins opposed in none of the Fe–Fe pairs at 3.25 Å, all at 3.31 Å and all at 4.71 Å", "energy_meV_per_magnetic_atom": -6.5}, {"order": "spins opposed in none of the Fe–Fe pairs at 3.25 Å, all at 3.31 Å and none at 4.71 Å", "energy_meV_per_magnetic_atom": -5.9}, {"order": "spins opposed in all of the Fe–Fe pairs at 3.25 Å, all at 3.31 Å and none at 4.71 Å", "energy_meV_per_magnetic_atom": -3.7}, {"order": "parallel spins", "energy_meV_per_magnetic_atom": 0}]}, "ground_state": {"method": "r²SCAN+U", "program": "dft", "energy_above_hull_meV_per_atom": 34}, "notes_on_the_results": {"notes": ["By their coarse meshes of k-points, the list's energies can be several meV off.", "Another structure of this formula, one built by analogy with a form of MnMoO₄, in space group P2/c, lies 26 meV per atom below the crystal.", "Another structure of this formula, one from the Materials Project in space group P-1, lies 14 meV per atom below the crystal.", "Spins are parallel out to 3.25 Å, and opposed in all of the Fe–Fe pairs at 3.31 Å and in half at 4.71 Å. The spins form alternating (111) layers, 2.9 Å apart.", "This is the lowest state found from 14 collinear starts. The list's distances and energies, per Fe, are from rougher runs with fewer k-points, on the structure relaxed from parallel spins. With the full k-points, and relaxed only where that promised a gain, this state lies 6.6 meV per Fe below parallel spins. Relaxing this order promised next to no gain, so its structure is the one to which the parallel start relaxed. The list leaves out further states, from −3.6 up.", "The electrons with a U may settle in several states, and this is the lowest that a search found in this cell."]}}